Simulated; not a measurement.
{"formula": "Ti3Ir2Zn3", "space_group": "P-62m", "property": "plasma frequency and Fermi velocity", "method": {"name": "r²SCAN", "program": "The DFT code and BoltzTraP2 26.3.1", "known_error": "In our tests on 28 metals, its plasma frequencies missed the measured ones by 13% in the median and were mostly too high, most of all in the magnets Fe and FeSn, at 1.7 and 2.6 times the measured."}, "notes": ["BoltzTraP2 interpolated the bands from 336 irreducible k-points. The sums over the Fermi surface are at 300 K, without spin–orbit coupling. The plasma frequency is Drude's, unscreened. All electrons are taken to have one mean free path λ, which isn't calculated. Correlations that make electrons heavier are left out."], "structure": {"cell": {"a": 6.997, "c": 2.95}, "sites": [["Ti", "3f", 0.4135, 0, 0], ["Ir", "2d", "1/3", "2/3", 0.5], ["Zn", "3g", 0.7769, 0, 0.5]], "relaxed_in": "r²SCAN", "starting_structure": "a calculated one from the Alexandria database"}, "values": {"plasma_frequency_eV": 3.07, "rms_fermi_velocity_1e5_m_per_s": 3.15, "resistivity_times_mean_free_path_1e-16_ohm_m2": 17.9, "lowest_plasma_frequency_eV": 3.0, "highest_plasma_frequency_eV": 3.22, "resistivity_times_mean_free_path_along_best_axis_1e-16_ohm_m2": 17.4, "resistivity_times_mean_free_path_along_worst_axis_1e-16_ohm_m2": 18.2}, "ground_state": {"method": "r²SCAN", "program": "dft", "energy_above_hull_meV_per_atom": 51, "magnetic_order": "none"}, "notes_on_the_results": {"notes": ["The plasma frequency is 3.00 eV in the ab plane and 3.22 along c, with a root mean square of 3.07. On their own k-mesh, these sums have 0.57 states per eV and atom at the Fermi level.", "The resistivity times λ is 18.2 × 10⁻¹⁶ Ω m² in the ab plane and 17.4 along c, with a harmonic mean of 17.9."]}, "run_times": {"this_property": ["r²SCAN single point with band energies, 2 runs (8 atoms, 468 k-points): 21 s (bands at 72 k-points) and 30 s (bands at 168 k-points) on 4 vCPUs (AMD EPYC).", "r²SCAN single point with band energies, 3 runs (8 atoms, 468 k-points): from 12 s (bands at 336 k-points) to 21 s (bands at 320 k-points) on 16 vCPUs (AMD EPYC), summing to 51 s.", "BoltzTraP2, band interpolation and Boltzmann transport, 3 runs (8 atoms, 5 bands): from 4 s (72 irreducible k-points) to 6 s (168 irreducible k-points) on 4 vCPUs (AMD EPYC), summing to 15 s.", "Together these used 18 vCPU-minutes."]}}